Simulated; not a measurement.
{"formula": "Sr2NCl", "space_group": "R-3m", "property": "lattice thermal conductivity", "of": {"temperature_K": 600}, "method": {"name": "the phonons' Boltzmann equation with three-phonon, four-phonon and isotope scattering, and wave-like tunnelling between branches, on forces from r²SCAN", "program": "The DFT code, phono3py 4.13 and FourPhonon 1.3, with our own scripts for the force constants", "known_error": "In our test of r²SCAN near 300 K on 7 crystals with such strongly damped phonons, it was typically a factor of 1.4 from the measured value, and mostly too low."}, "notes": ["The conductivity is a mean over directions, for the perfect lattice as it is at 0 K, whether or not that survives to this temperature.", "The force constants were fitted to the forces in 108 randomly displaced supercells, with Born charges found by perturbation theory with r²SCAN.", "The strongest bonds set the cubic forces' share, which says little of a loosely held atom.", "The carriers' medians are weighted by the heat that each mode carries, and that of the free path needn't be the product of the other two. These medians follow whichever modes still carry the heat, so more scattering can raise them.", "The carriers' speed along a direction is only its part that way, and the figures that name no direction are of the mean.", "Branches are counted from the lowest at each wavevector.", "The phonons' mesh has 3,969 wavevectors, and a listed mode's share of the heat is that of all its equivalent wavevectors together. The modes nearest Γ also stand for the longer waves that the mesh misses, so their shares, and those of the lowest frequencies, depend on the mesh. The four-phonon rates are sampled at random, so the lifetime and share of a mode that is scattered mostly that way can be far off.", "Tunnelling between branches is in the conductivity, and is left out of the shares of the heat and of the medians.", "The grains' walls are taken to scatter every phonon. The values by axis within one grain have the bulk crystal's tunnelling.", "Wavevectors q are in the reciprocal axes of the conventional cell.", "The remaining notes are on the crystal's structure and ground state.", "The gap in r²SCAN is typically 20 to 30% too narrow, by our tests."], "caution": "Some of these results are doubtful; see the notes after them.", "structure": {"cell": {"a": 3.889, "c": 21.106}, "sites": [["Sr", "6c", 0, 0, 0.2698], ["N", "3a", 0, 0, 0], ["Cl", "3b", 0, 0, 0.5]], "relaxed_in": "r²SCAN", "starting_structure": "a measured one from the Crystallography Open Database"}, "values": {"conductivity_W_per_m_K": 2.0, "conductivity_by_axis_W_per_m_K": {"a": 2.4, "b": 2.4, "c": 1.2}, "isotopically_pure_conductivity_W_per_m_K": 2.0, "conductivity_in_100_nm_grains_W_per_m_K": 1.8, "conductivity_by_axis_within_one_100_nm_grain_W_per_m_K": {"a": 2.1, "b": 2.1, "c": 0.99}, "frequency_below_which_heat_is_carried_in_100_nm_grains_cm-1": {"50%": 81, "90%": 156}, "percent_of_heat_by_the_lowest_three_branches_in_100_nm_grains": 75, "lattice_thermal_diffusivity_mm2_per_s": 1.1, "isochoric_heat_capacity_MJ_per_m3_K": 1.76, "heat_carriers": {"median_free_path_nm": 6.3, "median_speed_km_per_s": 2.4, "median_lifetime_ps": 2.7, "percent_of_heat_capacity_that_carries_half_the_heat": 3.8}, "heat_carriers_along_the_best_direction": {"median_speed_km_per_s": 1.9, "median_lifetime_ps": 2.4, "percent_of_heat_capacity_that_carries_half_the_heat": 2.8}, "heat_carriers_along_the_worst_direction": {"median_speed_km_per_s": 1.8, "median_lifetime_ps": 4.4, "percent_of_heat_capacity_that_carries_half_the_heat": 0.59}, "frequency_below_which_heat_is_carried_cm-1": {"50%": 74, "90%": 147}, "percent_of_heat_by_frequency_cm-1": {"0 to 50": 29, "50 to 100": 41, "100 to 150": 21, "150 to 200": 3, "200 to 250": 0, "250 to 300": 1, "over 300": 5}, "percent_of_heat_by_branch": {"1": 26, "2": 26, "3": 27, "4": 6, "5": 3, "6": 3, "7 to 12": 10}, "modes_that_carry_the_most_heat": [{"branch": 3, "at": "q = (1/21, 0, 0)", "equivalent_wavevectors": 6, "frequency_cm-1": 24, "speed_km_per_s": 5.0, "lifetime_ps": 19, "percent_of_heat": 3.1}, {"branch": 1, "at": "q = (0, 1/21, 1/3)", "equivalent_wavevectors": 6, "frequency_cm-1": 20, "speed_km_per_s": 2.9, "lifetime_ps": 43, "percent_of_heat": 2.2}, {"branch": 2, "at": "q = (1/21, 0, 0)", "equivalent_wavevectors": 6, "frequency_cm-1": 14, "speed_km_per_s": 3.0, "lifetime_ps": 32, "percent_of_heat": 1.8}, {"branch": 2, "at": "q = (1/21, 0, 1/3)", "equivalent_wavevectors": 6, "frequency_cm-1": 20, "speed_km_per_s": 2.9, "lifetime_ps": 32, "percent_of_heat": 1.7}, {"branch": 3, "at": "q = (1/21, 1/21, 0)", "equivalent_wavevectors": 6, "frequency_cm-1": 40, "speed_km_per_s": 4.8, "lifetime_ps": 9.6, "percent_of_heat": 1.2}, {"branch": 3, "at": "q = (0, 0, 1/3)", "equivalent_wavevectors": 2, "frequency_cm-1": 25, "speed_km_per_s": 4.7, "lifetime_ps": 18, "percent_of_heat": 1.1}, {"branch": 3, "at": "q = (0, 1/21, 1/3)", "equivalent_wavevectors": 6, "frequency_cm-1": 32, "speed_km_per_s": 4.4, "lifetime_ps": 6.9, "percent_of_heat": 0.9}, {"branch": 3, "at": "q = (1/21, 1/21, 1/3)", "equivalent_wavevectors": 12, "frequency_cm-1": 46, "speed_km_per_s": 4.6, "lifetime_ps": 3.7, "percent_of_heat": 0.8}], "heat_capacity_weighted_anharmonic_linewidth_percent_of_frequency": 7.4, "cubic_forces_at_classical_thermal_displacements_percent_of_harmonic": 24, "four_phonon_percent_of_heat_carrying_phonons_scattering": 17, "tunnelling_percent_of_conductivity": 11}, "ground_state": {"method": "r²SCAN", "program": "dft", "energy_above_hull_meV_per_atom": 0, "magnetic_order": "none"}, "notes_on_the_results": {"notes": ["The conductivity would be 28% higher without four-phonon scattering, and 1% lower in the relaxation-time approximation.", "Our own correction for the longest sound waves, which phono3py's mesh samples poorly, gives 5% of the conductivity.", "Tunnelling isn't calculated again for the mean values without four-phonon scattering, with one isotope of each element and in grains, but is held at 0.22 W/(m K).", "By the fitted force constants, the lowest optical mode at Γ is 108 cm⁻¹, moving the atoms mostly perpendicular to c, with 100% of its kinetic energy on Sr; and the lowest mode of the waves that double the cell, at q = (0, 0, 3/2), is 46 cm⁻¹, moving the atoms mostly perpendicular to c, with 94% of its kinetic energy on Sr.", "At 600 K its phonons are strongly damped. Heat then also shifts their frequencies, which is left out, and can change the value by a third or more.", "A separate calculation of its harmonic spectrum, by frozen waves, found no imaginary mode at its own wavevectors."]}, "run_times": {"this_property": ["Drawing of randomly displaced supercells: 1 s on 4 vCPUs (AMD EPYC).", "r²SCAN single point, 108 runs: from 6 s (16 atoms, 2×2×2 k-mesh) to 26 s (32 atoms, 2×2×2 k-mesh) on 4 vCPUs (AMD EPYC), summing to 22 min.", "r²SCAN single point, 4 runs (32 atoms, 12 k-points): 10 to 12 s each on 16 vCPUs (AMD EPYC), summing to 45 s.", "r²SCAN DFPT permittivity and Born charges with their ground state (4 atoms, 196 k-points, further k-points of its own for the field's response): 13 s on 4 vCPUs (AMD EPYC).", "phono3py and FourPhonon, phonon Boltzmann transport with three-phonon scattering and randomly sampled four-phonon processes, after a fit of force constants to given forces (4 atoms, 3,969 three-phonon q-points): 2.9 min on 16 vCPUs (Intel Xeon).", "Together these used 2.5 vCPU-hours."]}}